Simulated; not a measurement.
{"what": "the Al 2p, O 1s and N 1s XPS lines at a defect", "defect": "a vacancy of O", "place": "1.1 Å into the amorphous Al₂O₃ from interface 2, the N face, (000-1), of Al₀.₂₅Ga₀.₇₅N under Al₂O₃", "stack": "Al₂O₃ on Al₀.₂₅Ga₀.₇₅N(0001)", "series": ["XPS lines: the O vacancy in a stack of Al₂O₃ on Al₀.₂₅Ga₀.₇₅N(0001), by its depth at interface 2, the N face, (000-1), of Al₀.₂₅Ga₀.₇₅N under Al₂O₃"], "model": "The clean cell has 285 atoms and is 11.5 × 11.5 Å in the plane. It repeats 13 Å of Al₀.₂₅Ga₀.₇₅N and 11 Å of amorphous Al₂O₃, with no vacuum. The cell is a periodic stack of 13 Å of Al₀.₂₅Ga₀.₇₅N(0001), at GaN's r²SCAN lattice in the plane, and 11 Å of amorphous Al₂O₃, of about 3.2 g/cm³. The alloy's Al atoms lie at random, while its band edges are those of an ordered crystal. The channel's two faces have 12 N–Al, 10 Ga–O, 4 Al–O, 3 N–H and 1 Ga–H bonds. The film has just enough oxygen to close every shell. The learned potentials NEP89 and PET-MAD melted the film and cooled it over about 110 ps, with restraints that kept the faces' chosen bonds, the layers and a small dipole, and hindered its crystallising. It was chosen from several such quenches for a clean gap and a weak field in the channel, in r²SCAN, as Al₂O₃ on GaN(0001), whose elements were then changed. r²SCAN made and undid 24 defects in it, to let it settle, and relaxed its atoms and its period. A real interface has many local structures, and this is only one model. The disorder of so small a cell leaves a built-in field of about 0.6 V/nm in the film, in HSE06, which shifts its levels with depth. The Al₂O₃ has partly ordered, following the crystal, with its O in five planes, so it is no true glass, though its band edges are taken as the glass's.", "method": "XPS binding energies by ΔSCF in VASP 6.6.1, with plane waves to 420 eV and PAW potentials, in the screened hybrid HSE06, the meta-GGA r²SCAN and the GGA PBEsol, each self-consistent. A binding energy is the total energy with one core electron taken from one atom, less the ground state's, with the atoms held. The valence electrons relax about the hole. The hole is spherical and has no spin, and the other core electrons are frozen, so there are no multiplets, spin–orbit splittings, satellites or widths. The structures were relaxed beforehand in our DFT code's HSE06. The runs have the one k-point (¼, ¼, ¼). The electron leaves the cell, and the hole's periodic images are removed by this study's own solution of Komsa and Pasquarello's model, with the layers' calculated optical permittivities. That leaves a lone hole at its nearest interface, with the thick layer on each side going on for ever, and with any layer of under 8.5 Å between them as it is. No layer has free carriers. The defect has the lowest form that a search found near its site, from starts that were built by rule or proposed by learned potentials. It's named as it was built, and its bonds show what it became. Only a few of the added and near atoms have a hole. Most near ones were picked for a bond to an added atom or for the largest change of their potential in our DFT code, so they aren't typical. Each charge has the spin that a search for lower electronic states found in our DFT code, and keeps it with the hole. Of the charges that stayed at the defect, those given are up to three that HSE06 has lowest as the Fermi level crosses the gap of Al₀.₂₅Ga₀.₇₅N, with the one at its top, and the neutral one of a bare O vacancy. None under −4 was tried, and those over +4 only for some impurities and added protons. The defect's own images are removed by that model too, with static permittivities, and its cell is lined up with the clean stack at the far atoms. The PAW files are Al_GW, Ga_d, H, N and O. VASP's warning from BRMIX comes once, as a charged cell's run starts from neutral atoms' densities, and is harmless there. Where mixing didn't settle, a run went on by direct minimisation, and any error from FEXCP is that first try's.", "known_errors": "Against measurements, this study's HSE06 values (r²SCAN's at metals) were off on average by 0.32 eV (28.4%) in 55 shifts of atoms at interfaces or defects (with the right sign in 50 of the 51 of 0.3 eV or more), 0.33 eV (12.1%) in 16 shifts between layers (with the right sign in 16 of the 16 of 0.3 eV or more) and 0.42 eV (42% of a typical shift of 1 eV) in 38 lines counted from another element's or from a metal's Fermi level. Our marks are 25% with nine right signs in ten for each of the first two groups, and 0.5 eV for the third. By those, the first misses. Without GeO₂'s values, whose miss led us to change Ge's PAW file, the first group was 0.29 eV (26.6%) off, and the first misses. 49 more measured values have no calculated one. A measured peak's assignment to a bonding is itself often inferred, and some were measured on another shell, as Ga's and Ge's 3d. Of the shifts in the first two groups, O's 12 were 0.50 eV (32.1%) off. As a test of the frozen core, HSE06's shifts between gas molecules were set against all-electron ΔSCF in PySCF: Al 2p was, on average over 2 shifts, 0.15 eV (12%) off; O 1s was, on average over 15 shifts, 0.02 eV (1%) off; N 1s was, on average over 5 shifts, 0.07 eV (2%) off. In r²SCAN, a cell of twice the area moved six shifts in three clean stacks by up to 0.04 eV (4% of a shift of 1 eV), and a 4 × 4 mesh of k-points by up to 0.01. A shift between two layers includes this model's interface dipole. Its error can only be judged from the band offsets, which have the functional's own error too. In our DFT code's HSE06 its barrier for holes from Al₀.₂₅Ga₀.₇₅N into amorphous Al₂O₃, at its (0001) face, is 0.77 eV (77%) under the median of 2 laboratories' measurements. Over this study's defects the size checks average 0.02, 0.03 and 0.07 eV at charges 0, ±1 and ±2 (about 9, 3 and 6% of the initial-state changes), though far-reaching forms have none. At ±3 and ±4, where few have one, the correction for the defect's images averages 0.4 eV (25%). No higher charge has one, so those are the least sure. ", "notes": ["With the defect in charge +2, 8 bonds beyond the defect's own atoms have formed or broken, so the changes include a rearrangement of the stack.", "With the defect in charge 0, a neighbouring N has moved into the vacant site; N11 lies 2.5 Å from its own site in the clean stack; N11 has moved onto the site of O187."], "conventions": "A shift is positive where the binding energy is higher, and counts from a layer's mean line in the clean stack: Al 2p and N 1s from that of the Al₀.₂₅Ga₀.₇₅N and O 1s from that of the amorphous Al₂O₃. A mean line is that of the layer's regular inner atoms, with their mean initial state and the mean screening of up to three of them. A shift's initial-state part is that of the core's Kohn–Sham level in the ground state, and its final-state part is the rest, which comes from how the hole is screened. Each binding energy is calculated as a difference from the same line in a gas, and put on an absolute scale by the measured Al 2p at 79.33 eV in Al(C₅H₇O₂)₃ (as given in Schaaf, Lawrence Berkeley Laboratory preprint LBL-4176, 1975, on an old scale that is probably about 0.2 eV low), O 1s at 539.9 eV in H₂O (as given in Huang, J. Chem. Theory Comput., 20, 7990, 2024) and N 1s at 405.56 eV in NH₃ (as given in Huang, J. Chem. Theory Comput., 20, 7990, 2024). A shift uses no measured value. The valence edge of Al₀.₂₅Ga₀.₇₅N is its bulk's, at the layer's middle in the clean stack, in each functional's own bands, and a crystal's includes spin–orbit coupling. Its distance from this cell's last filled level is our DFT code's, with r²SCAN's for PBEsol. A measurement from the Fermi level is higher by that level's height over the edge. An IAO charge is an atom's charge in our DFT code's intrinsic atomic orbitals, in HSE06, without the hole. Atoms keep their numbers in the clean stack. A depth counts from the plane that divides two layers, which an interface's own atoms can lie on either side of. Interface 1 is the Ga face, (0001), of Al₀.₂₅Ga₀.₇₅N under Al₂O₃. Interface 2 is the N face, (000-1), of Al₀.₂₅Ga₀.₇₅N under Al₂O₃. Added atoms follow the last. A change is an atom's binding energy with the defect, less its own in the clean stack. Places in Å count from the defect's centre, with z across the layers. In the model of the images the defect is three Gaussian charges of either sign, at that centre and 4 Å above and below it, which add up to its own and are fitted to the far atoms' levels. A size check is what a cell of twice the area, relaxed again, would add to a line's initial-state part, going by the potential at that atom in our DFT code's HSE06. The values don't include it.", "mean_lines_of_the_clean_stack": [{"line": "Al 2p", "layer": "Al₀.₂₅Ga₀.₇₅N", "inner_atoms": 11, "of_which_a_hole_counts_in_the_mean": 1, "shift_eV": "the zero", "Al 2p binding energy from the valence edge of Al₀.₂₅Ga₀.₇₅N, eV": {"HSE06": 71.44, "r²SCAN": 71.99, "PBEsol": 72.3}, "standard_deviation_of_their_initial_state_shifts_in_PBEsol_eV": 0.08, "slope_of_the_layer's_initial_state_shifts_along_z_in_PBEsol_eV_per_nm": -0.04, "part of the line that is screening by the other layers, in the continuum model, eV": 0.04}, {"line": "N 1s", "layer": "Al₀.₂₅Ga₀.₇₅N", "inner_atoms": 45, "of_which_a_hole_counts_in_the_mean": 1, "shift_eV": "the zero", "N 1s binding energy from the valence edge of Al₀.₂₅Ga₀.₇₅N, eV": {"HSE06": 395.01, "r²SCAN": 395.47, "PBEsol": 395.94}, "standard_deviation_of_their_initial_state_shifts_in_PBEsol_eV": 0.15, "slope_of_the_layer's_initial_state_shifts_along_z_in_PBEsol_eV_per_nm": -0.04, "part of the line that is screening by the other layers, in the continuum model, eV": 0.03}, {"line": "Al 2p", "layer": "amorphous Al₂O₃", "inner_atoms": 27, "of_which_a_hole_counts_in_the_mean": 3, "shift_eV": {"HSE06": 1.28, "r²SCAN": 1.3, "PBEsol": 1.19}, "Al 2p binding energy from the valence edge of Al₀.₂₅Ga₀.₇₅N, eV": {"HSE06": 72.72, "r²SCAN": 73.29, "PBEsol": 73.49}, "standard_deviation_of_their_initial_state_shifts_in_PBEsol_eV": 0.39, "slope_of_the_layer's_initial_state_shifts_along_z_in_PBEsol_eV_per_nm": 0.51, "part of the line that is screening by the other layers, in the continuum model, eV": -0.08}, {"line": "O 1s", "layer": "amorphous Al₂O₃", "inner_atoms": 40, "of_which_a_hole_counts_in_the_mean": 3, "shift_eV": "the zero", "O 1s binding energy from the valence edge of Al₀.₂₅Ga₀.₇₅N, eV": {"HSE06": 528.96, "r²SCAN": 529.58, "PBEsol": 529.88}, "standard_deviation_of_their_initial_state_shifts_in_PBEsol_eV": 0.44, "slope_of_the_layer's_initial_state_shifts_along_z_in_PBEsol_eV_per_nm": 0.51, "part of the line that is screening by the other layers, in the continuum model, eV": -0.09}], "the_same_atoms_in_the_clean_stack": [{"atom": "Al208", "place": "0.7 Å into the amorphous Al₂O₃ from interface 2", "bonds_angstrom": {"O264": 1.758, "O187": 1.773, "O269": 1.824, "N14": 1.83}, "iao_charge": 1.27, "Al 2p shift, eV": {"HSE06": 1.02, "r²SCAN": 1.02, "PBEsol": 0.95}, "parts_of_PBEsol's_shift_eV": {"initial_state": 0.51, "final_state": 0.44}}, {"atom": "O219", "place": "1.5 Å into the amorphous Al₂O₃ from interface 2", "bonds_angstrom": {"Al179": 1.707, "Al202": 1.726}, "bond_angles_degrees": [140], "iao_charge": -0.95, "O 1s shift, eV": {"HSE06": -1.32, "r²SCAN": -1.3, "PBEsol": -1.27}, "parts_of_PBEsol's_shift_eV": {"initial_state": -1.03}}, {"atom": "N11", "place": "0.9 Å into the Al₀.₂₅Ga₀.₇₅N from interface 2", "bonds_angstrom": {"Ga25": 1.944, "Ga29": 1.946, "Ga26": 1.953, "Al251": 2.074}, "N 1s shift, eV": {"HSE06": -0.29, "r²SCAN": -0.29, "PBEsol": -0.25}, "parts_of_PBEsol's_shift_eV": {"initial_state": -0.21, "final_state": -0.04}}, {"atom": "O184", "place": "2.9 Å into the amorphous Al₂O₃ from interface 2", "bonds_angstrom": {"Al236": 1.707, "Al241": 1.721, "Al183": 1.951}, "bond_angles_degrees": [92, 121, 124], "iao_charge": -0.91, "O 1s shift, eV": {"HSE06": 0.25, "PBEsol": 0.22}, "parts_of_PBEsol's_shift_eV": {"initial_state": -0.03, "final_state": 0.25}}], "with_the_defect": [{"charge": "+2", "net_spin_moment_mu_B": 0, "Fermi levels at which our DFT code's HSE06 has it lowest of the charges that stayed at the defect, in eV over the valence edge of Al₀.₂₅Ga₀.₇₅N where that layer comes nearest, in a gap of 3.71 eV": [0.0, 1.72], "place": "1.1 Å into the amorphous Al₂O₃ from interface 2", "new_bonds_angstrom": {"O185–Al236": 1.95, "Al195–O217": 2.2, "Al204–O267": 2.15, "Al208–O282": 2.2, "O219–Al251": 1.93}, "broken_bonds_angstrom": {"O185–Al255": 2.6, "Al196–O234": 2.78, "Al220–O282": 2.74, "O237–Al240": 2.7, "O267–Al275": 2.55}, "atoms_with_a_hole": [{"atom": "Al208", "which": "2.5 Å from the defect's centre", "place": "1.0 Å into the amorphous Al₂O₃ from interface 2", "bonds_angstrom": {"O264": 1.705, "O269": 1.792, "N14": 1.898, "O282": 2.202}, "iao_charge": 1.3, "Al 2p shift, eV": {"HSE06": 2.76, "r²SCAN": 2.63, "PBEsol": 2.45}, "parts_of_PBEsol's_shift_eV": {"initial_state": 2.21}, "change_eV": {"HSE06": 1.74, "r²SCAN": 1.61, "PBEsol": 1.5}, "parts_of_PBEsol's_change_eV": {"initial_state": 1.7, "final_state": -0.2}, "size_check_eV": 0.05}, {"atom": "O219", "which": "4.4 Å from the defect's centre", "place": "1.4 Å into the amorphous Al₂O₃ from interface 2", "bonds_angstrom": {"Al179": 1.756, "Al202": 1.786, "Al251": 1.927}, "bond_angles_degrees": [91, 94, 157], "iao_charge": -0.91, "O 1s shift, eV": {"HSE06": 0.45, "r²SCAN": 0.43, "PBEsol": 0.41}, "parts_of_PBEsol's_shift_eV": {"initial_state": 0.52, "final_state": -0.11}, "change_eV": {"HSE06": 1.77, "r²SCAN": 1.72, "PBEsol": 1.69}, "parts_of_PBEsol's_change_eV": {"initial_state": 1.55, "final_state": 0.14}, "size_check_eV": 0.11}, {"atom": "N11", "which": "2.6 Å from the defect's centre", "place": "0.7 Å into the Al₀.₂₅Ga₀.₇₅N from interface 2", "bonds_angstrom": {"Ga29": 1.973, "Ga26": 1.986, "Ga25": 2.016, "Al251": 2.037}, "N 1s shift, eV": {"HSE06": 0.63, "r²SCAN": 0.61, "PBEsol": 0.6}, "parts_of_PBEsol's_shift_eV": {"initial_state": 0.77, "final_state": -0.17}, "change_eV": {"HSE06": 0.92, "r²SCAN": 0.9, "PBEsol": 0.85}, "parts_of_PBEsol's_change_eV": {"initial_state": 0.99, "final_state": -0.14}, "size_check_eV": 0.05}, {"atom": "O184", "which": "2.5 Å from the defect's centre", "place": "2.9 Å into the amorphous Al₂O₃ from interface 2", "bonds_angstrom": {"Al241": 1.76, "Al236": 1.771, "Al183": 1.864}, "bond_angles_degrees": [103, 112, 117], "iao_charge": -0.89, "O 1s shift, eV": {"HSE06": 1.29, "r²SCAN": 1.24, "PBEsol": 1.18}, "parts_of_PBEsol's_shift_eV": {"initial_state": 1.08, "final_state": 0.1}, "change_eV": {"HSE06": 1.04, "r²SCAN": 1.0, "PBEsol": 0.96}, "parts_of_PBEsol's_change_eV": {"initial_state": 1.12, "final_state": -0.16}, "size_check_eV": -0.01}], "near_atoms_angstrom": {"Al183": [-1.59, 1.33, 0.04], "Al251": [-0.54, -2.44, -0.13], "O184": [-1.51, 0.93, -1.78], "Al208": [2.38, 0.85, 0.11], "N11": [-0.45, -1.79, 1.8], "O216": [-0.48, 2.58, -0.35], "N14": [1.78, 0.6, 1.9], "O250": [-0.5, -1.87, -1.89], "N12": [-1.4, 1.28, 1.94], "O237": [1.56, 0.04, -2.66], "Ga29": [1.3, -1.25, 2.54], "O264": [3.04, -0.67, -0.29], "O198": [-2.35, -2.13, -0.15], "Ga26": [-1.78, -0.55, 2.59], "Ga30": [0.39, 1.78, 2.65], "O285": [1.12, -3.18, -0.13], "Al236": [-0.59, 2.28, -2.46], "O219": [-1.08, -4.28, -0.29]}, "PBEsol's initial-state changes of the near atoms' lines, with no hole, eV": {"Al183 2p": 1.06, "Al251 2p": 0.39, "O184 1s": 1.12, "Al208 2p": 1.7, "N11 1s": 0.99, "O216 1s": 0.16, "N14 1s": 1.15, "N12 1s": 1.04, "Ga29 2p": 0.65, "O264 1s": 0.21, "O198 1s": 0.21, "Ga26 2p": 0.68, "Ga30 2p": 0.67, "O285 1s": 0.15, "Al236 2p": 1.18}}, {"charge": "0", "net_spin_moment_mu_B": 0, "Fermi levels at which our DFT code's HSE06 has it lowest of the charges that stayed at the defect, in eV over the valence edge of Al₀.₂₅Ga₀.₇₅N where that layer comes nearest, in a gap of 3.71 eV": [1.73, 3.71], "place": "1.1 Å into the amorphous Al₂O₃ from interface 2", "new_bonds_angstrom": {"N11–Al183": 1.82, "N11–Al208": 1.79}, "broken_bonds_angstrom": {"N11–Ga25": 4.31, "N11–Ga26": 3.15, "N11–Ga29": 3.06}, "atoms_with_a_hole": [{"atom": "Al208", "which": "1.7 Å from the defect's centre", "place": "0.7 Å into the amorphous Al₂O₃ from interface 2", "bonds_angstrom": {"O264": 1.782, "N11": 1.79, "N14": 1.851, "O269": 1.87}, "iao_charge": 1.18, "Al 2p shift, eV": {"HSE06": 0.11, "r²SCAN": 0.11, "PBEsol": 0.1}, "parts_of_PBEsol's_shift_eV": {"initial_state": -0.18, "final_state": 0.28}, "change_eV": {"HSE06": -0.91, "r²SCAN": -0.91, "PBEsol": -0.85}, "parts_of_PBEsol's_change_eV": {"initial_state": -0.69, "final_state": -0.16}, "size_check_eV": 0.0}, {"atom": "O219", "which": "5.1 Å from the defect's centre", "place": "1.5 Å into the amorphous Al₂O₃ from interface 2", "bonds_angstrom": {"Al179": 1.708, "Al202": 1.724}, "bond_angles_degrees": [137], "iao_charge": -0.95, "O 1s shift, eV": {"HSE06": -1.3, "r²SCAN": -1.28, "PBEsol": -1.26}, "parts_of_PBEsol's_shift_eV": {"initial_state": -1.03, "final_state": -0.23}, "change_eV": {"HSE06": 0.02, "r²SCAN": 0.01, "PBEsol": 0.01}, "parts_of_PBEsol's_change_eV": {"initial_state": 0.0, "final_state": 0.01}, "size_check_eV": 0.03}, {"atom": "N11", "which": "0.2 Å from the defect's centre", "place": "1.0 Å into the amorphous Al₂O₃ from interface 2", "bonds_angstrom": {"Al251": 1.772, "Al208": 1.79, "Al183": 1.821}, "bond_angles_degrees": [112, 118, 129], "iao_charge": -1.15, "N 1s shift, eV": {"HSE06": -1.64, "r²SCAN": -1.6, "PBEsol": -1.58}, "parts_of_PBEsol's_shift_eV": {"initial_state": -1.98, "final_state": 0.4}, "change_eV": {"HSE06": -1.35, "r²SCAN": -1.32, "PBEsol": -1.33}, "parts_of_PBEsol's_change_eV": {"initial_state": -1.77, "final_state": 0.44}, "size_check_eV": 0.01}, {"atom": "O184", "which": "2.6 Å from the defect's centre", "place": "2.9 Å into the amorphous Al₂O₃ from interface 2", "bonds_angstrom": {"Al236": 1.7, "Al241": 1.712, "Al183": 2.011}, "bond_angles_degrees": [92, 121, 124], "iao_charge": -0.91, "O 1s shift, eV": {"HSE06": -0.12, "r²SCAN": -0.13, "PBEsol": -0.12}, "parts_of_PBEsol's_shift_eV": {"initial_state": -0.29, "final_state": 0.17}, "change_eV": {"HSE06": -0.37, "r²SCAN": -0.36, "PBEsol": -0.34}, "parts_of_PBEsol's_change_eV": {"initial_state": -0.26, "final_state": -0.08}, "size_check_eV": 0.01}], "near_atoms_angstrom": {"N11": [-0.02, -0.17, 0.14], "Al208": [1.58, 0.56, 0.44], "Al183": [-1.35, 1.08, 0.19], "Al251": [-0.41, -1.77, -0.5], "O184": [-1.51, 1.16, -1.81], "N12": [-1.43, 1.3, 2.16], "O264": [2.85, -0.55, -0.14], "O250": [-0.54, -1.73, -2.28], "N14": [1.71, 0.56, 2.29], "O216": [-0.79, 2.8, -0.08], "O198": [-2.15, -2.2, -0.16], "O269": [2.02, 2.34, 0.05], "O285": [0.84, -3.07, -0.16], "Ga29": [1.15, -1.26, 2.75], "O270": [-3.19, 0.7, 0.0], "Ga26": [-1.75, -0.54, 2.75], "O237": [1.73, -2.81], "O219": [-1.34, -4.9, -0.4]}, "PBEsol's initial-state changes of the near atoms' lines, with no hole, eV": {"N11 1s": -1.77, "Al208 2p": -0.69, "Al183 2p": -0.64, "Al251 2p": -0.78, "O184 1s": -0.26, "N12 1s": -0.12, "O264 1s": -0.21, "O250 1s": 0.36, "N14 1s": -0.12, "O216 1s": -0.17, "O198 1s": 0.1, "O269 1s": -0.22, "O285 1s": 0.21, "Ga29 2p": 0.41, "O270 1s": -0.15, "Ga26 2p": 0.37, "O237 1s": -0.07}}], "agreement_of_the_functionals_on_the_changes": {"margin": 0.1, "all methods": {"on_each_atom's_sign": {"agree": 7, "disagree": 0, "too_close_to_tell": 1}, "on_each_pair's_order": {"agree": 26, "disagree": 0, "too_close_to_tell": 2}}, "r²SCAN against HSE06": {"on_each_atom's_sign": {"agree": 7, "disagree": 0, "too_close_to_tell": 1}, "on_each_pair's_order": {"agree": 26, "disagree": 0, "too_close_to_tell": 2}, "mean_difference": -0.0262, "mean_absolute_difference_as_percent_of_the_mean_size": 3.6, "mean_absolute_difference_in_changes_between_atoms_as_percent_of_their_mean_size": 3.9}, "PBEsol against HSE06": {"on_each_atom's_sign": {"agree": 7, "disagree": 0, "too_close_to_tell": 1}, "on_each_pair's_order": {"agree": 27, "disagree": 0, "too_close_to_tell": 1}, "mean_difference": -0.0463, "mean_absolute_difference_as_percent_of_the_mean_size": 7.3, "mean_absolute_difference_in_changes_between_atoms_as_percent_of_their_mean_size": 7.5}}, "median minutes for one hole on 32 CPUs, with each functional starting from the last one's orbitals": {"PBEsol": 4.4, "r²SCAN": 5.7, "HSE06": 38.8}, "run_times": ["single points of the ground state in VASP, in PBEsol, then r²SCAN, then HSE06, 3 runs (284 to 285 atoms): 2,915 to 3,800 s each on 32 vCPUs (AMD EPYC).", "single points with a core hole in VASP, in PBEsol, then r²SCAN, then HSE06, 20 runs (284 to 285 atoms): 2,008 to 20,908 s each on 32 vCPUs (AMD EPYC, Intel Xeon)."]}